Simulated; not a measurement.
{"formula": "MgNiPt2", "space_group": "I4/mmm", "property": "plasma frequency and Fermi velocity", "method": {"name": "r²SCAN", "program": "The DFT code and BoltzTraP2 26.3.1", "known_error": "In our tests on 28 metals, its plasma frequencies missed the measured ones by 13% in the median and were mostly too high, most of all in the magnets Fe and FeSn, at 1.7 and 2.6 times the measured."}, "notes": ["BoltzTraP2 interpolated the bands from 301 irreducible k-points. The sums over the Fermi surface are at 300 K, without spin–orbit coupling. The plasma frequency is Drude's, unscreened. All electrons are taken to have one mean free path λ, which isn't calculated. Correlations that make electrons heavier are left out.", "These are the figures of the magnetic order that is given, and can change much with that order.", "The remaining notes are on the crystal's structure and ground state.", "r²SCAN can give a metal moments that are too large, or that the real one lacks, and can choose the wrong order."], "structure": {"cell": {"a": 3.951, "c": 7.299}, "sites": [["Mg", "2a", 0, 0, 0], ["Ni", "2b", 0, 0, 0.5], ["Pt", "4d", 0, 0.5, 0.25]], "relaxed_in": "r²SCAN", "starting_structure": "a calculated one from the Alexandria database"}, "values": {"plasma_frequency_eV": 5.68, "rms_fermi_velocity_1e5_m_per_s": 5.37, "resistivity_times_mean_free_path_1e-16_ohm_m2": 10.6, "lowest_plasma_frequency_eV": 5.37, "highest_plasma_frequency_eV": 5.83, "resistivity_times_mean_free_path_along_best_axis_1e-16_ohm_m2": 9.7, "resistivity_times_mean_free_path_along_worst_axis_1e-16_ohm_m2": 13.2, "spin_polarisation_of_current_percent": 57}, "ground_state": {"method": "r²SCAN", "program": "dft", "energy_above_hull_meV_per_atom": 46, "magnetic_order": "ferromagnetic"}, "notes_on_the_results": {"notes": ["The plasma frequency is 5.83 eV in the ab plane and 5.37 along c, with a root mean square of 5.68.", "The resistivity times λ is 9.70 × 10⁻¹⁶ Ω m² in the ab plane and 13.2 along c, with a harmonic mean of 10.6.", "The mean plasma frequency is 5.03 eV for the majority spin and 2.63 eV for the minority spin, which add in squares. In these sums the two spins have 0.13 and 0.48 states per eV and atom, with root-mean-square velocities of 10.1 and 2.82 × 10⁵ m/s. With one relaxation time, the current's spin polarisation is 57%, in favour of the majority spin."]}, "run_times": {"this_property": ["r²SCAN single point with band energies, 3 runs (4 atoms, 3,888 k-points, spin-polarised): from 14 s (bands at 163 k-points) to 31 s (bands at 301 k-points) on 16 vCPUs (Intel Xeon), summing to 61 s.", "BoltzTraP2, band interpolation and Boltzmann transport, 2 runs (4 atoms, 8 bands): 18 s (163 irreducible k-points) and 21 s (301 irreducible k-points) on 4 vCPUs (AMD EPYC).", "Together these used 19 vCPU-minutes."]}}